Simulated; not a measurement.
{"formula": "CaAl4S7", "space_group": "Pmn2_1", "property": "point defect", "of": {"defect": "Tb on Ca's site"}, "method": {"name": "r²SCAN supercell at one k-point, searched from several starting structures in PBEsol, corrected for its size, and set against HSE06's band edges, with the 4f electrons of Tb held in the core, as many as Tb³⁺ has", "program": "VASP 6.6.1, with our DFT code for the band edges and the permittivity, and pydefect 0.10.1 for the correction", "known_error": "This sort of defect wasn't checked systematically, but donors' levels deeper than 0.1 eV were 0.4 eV from measured ones on average, and anion vacancies' 0.6 eV; any level at which the 4f shell of Tb gains or loses an electron is missing, and so is any charge that needs one; formation energies were 0.5 eV off for Schottky and Frenkel pairs, nearly all in halides, and a like calculation of neutral oxygen vacancies was 0.8 eV off."}, "notes": ["Charges from +1 to −1 were calculated, in a supercell of 96 atoms whose images lie 12.5 Å apart. There, at one mean-value k-point, away from Γ, VASP relaxed twelve defect structures with PBEsol, and then, with r²SCAN, the best at each charge that the defect held. A relaxation stops, often at its first step in the second functional, once it is predicted to gain under 4 meV more in the first or 8 meV in the second, and that gain is counted. One that runs out of steps may have up to 50 meV left. The size correction (after Kumagai and Oba) uses a static permittivity of 6.9 to 8.2 by axis.", "The 4f electrons of Tb are held in the core, so any band edge, level or trapping that they would bring is left out.", "The remaining notes are on the crystal's structure and ground state.", "The gap in r²SCAN is typically 20 to 30% too narrow, by our tests."], "caution": "Some of these results are doubtful; see the notes after them.", "values": {"host_band_gap_eV": 4.52, "stable_charges": [1, 0, -1], "transition_levels": [{"charges": "+1/0", "above_valence_band_eV": 3.55, "below_conduction_band_eV": 0.97}, {"charges": "0/-1", "above_valence_band_eV": 3.94, "below_conduction_band_eV": 0.58}], "formation_energy_with_fermi_level_at_valence_band_top_eV": {"+1": -2.05, "0": 1.5, "-1": 5.44}, "formation_energy_with_fermi_level_in_mid_gap_eV": 0.21, "growth_for_these_energies": {"favours_the_defect": "most", "chemical_potentials_from_elements_at_0_K_eV": {"Tb": -3.05, "Ca": -3.18}, "in_equilibrium_with": ["the phases into which the crystal would decompose, in its place", "elemental Al", "solid CaAl₂S₄ from the Materials Project", "solid Tb₃Al₅S₁₂ from OQMD"]}, "unpaired_electrons_outside_4f_shells": {"+1": 0, "0": 1, "-1": 0}, "capture_of_a_carrier": {"charge_before": 0, "captures": "hole", "zero_phonon_line_eV": 3.55, "relaxation_energy_eV": 0.28, "mean_phonon_energy_meV": 44, "huang_rhys_factor": 6.3, "classical_barrier_to_nonradiative_capture_eV": 9.68, "emission_peak_if_radiative_eV": 3.27, "emission_width_at_300_K_eV": 0.31}}, "structure": {"cell": {"a": 15.119, "b": 6.263, "c": 6.065}, "sites": [["Ca", "2a", 0, 0.0793, 0], ["Al", "4b", 0.1203, 0.6522, 0.2228], ["Al", "4b", 0.2493, 0.8352, 0.7341], ["S", "2a", 0, 0.812, 0.3603], ["S", "4b", 0.1184, 0.7286, 0.8612], ["S", "4b", 0.1191, 0.3064, 0.3114], ["S", "4b", 0.2448, 0.8176, 0.3543]], "relaxed_in": "r²SCAN", "starting_structure": "a guess, made by putting other elements into another crystal's structure, and relaxing or resizing it with learned potentials"}, "ground_state": {"method": "r²SCAN", "program": "our DFT code", "energy_above_hull_meV_per_atom": 53, "magnetic_order": "none"}, "notes_on_the_results": {"notes": ["Aligned by the mean electrostatic potential, HSE06's valence-band top lies 0.45 eV below r²SCAN's, and its conduction-band bottom 0.16 eV above r²SCAN's, whose gap is 3.92 eV with the supercell's settings. Unless it is said below, a deep level stays put while those edges move, so its depth changes by that edge's shift.", "At a charge of +1, it has 5 S at 2.66 to 2.86 Å, where Ca had 5 S at 2.75 to 2.97 Å. At a charge of 0, with one unpaired electron and 81% of the atoms' spin on one Tb, it has 5 S at 2.67 to 2.91 Å, where Ca had 5 S at 2.75 to 2.97 Å. At a charge of −1, it has 3 S at 2.62 to 2.89 Å and 2 Al at 2.95 to 3.10 Å, where Ca had 5 S at 2.75 to 2.97 Å (of which 2 S are now 3.19 to 3.24 Å away), and lies 0.7 Å off the site.", "These energies put the crystal 53 meV per atom above its competing phases of other formulas, so it is taken as level with them, which narrows the chemical potentials' range or fixes them.", "At a charge of 0 the defect can capture a hole from the valence-band top, which frees 3.55 eV. The atoms then move, by 1.6 amu^½ Å in mass-weighted distance, and give 0.28 eV to phonons, so the emission peaks at 3.27 eV. Of that relaxation, 0.14 eV is the correction for the cell's size, mostly for the ions' polarisation beyond it. The motion and its forces are only those within the cell. By the forces that set off that motion, the phonons' mean energy is 44 meV, and so the Huang–Rhys factor is 6.3. That makes the band 0.26 eV wide at half its height in the cold, and 0.31 eV at 300 K. The two states' parabolas cross 9.7 eV up, which is the classical barrier to capture without light. Any error in HSE06's gap passes into these energies. Stiff modes rule the phonons' mean energy, so the Huang–Rhys factor is a lower bound. This isn't the light of a transition within Tb's own d or f shells, which wasn't calculated. The hole is taken from its band's edge, though by this method it first traps itself in this crystal, by 0.45 eV, which would lower the zero-phonon line by as much. In our tests in GaN, this method's emission peaks were 0.15 to 0.9 eV too low.", "With the Fermi level less than 2.05 eV above the valence-band top its energy is below zero, so it would form until it had pushed the Fermi level back. No growth is in equilibrium with so unstable a crystal. Its own atoms' chemical potentials are on average 0.05 eV higher than those that are used, and one element's may be many times that, which would shift the formation energies, but not the levels.", "Only the nearest neighbours are listed, so longer bonds may be left out. HSE06 often makes so wide a gap too narrow, by a few tenths of an eV or, in the widest, by over 2 eV, so levels may lie further from one edge or both than is given, and one just inside the true gap may be missed. The edges' error also passes into the formation energies of charged states, and of those with a shallow or localised carrier."]}, "run_times": {"this_property": ["Our DFT code, r²SCAN single point (24 atoms, 18 k-points): 22 s on 4 vCPUs (AMD EPYC).", "Our DFT code, HSE06 single point with band energies (24 atoms, 12 k-points, bands at 5 k-points): 2.7 min on 16 vCPUs (AMD EPYC).", "Our DFT code, r²SCAN single point with band energies (24 atoms, 36 k-points, bands at 4 k-points): 35 s on 4 vCPUs (AMD EPYC).", "Our DFT code, r²SCAN DFPT Γ-point phonons, permittivity and Born charges with their ground state (24 atoms, 18 k-points, further k-points of its own for the field's response): 76 s on 16 vCPUs (AMD EPYC).", "pydefect, finite-size charge corrections, 14 runs: 2 to 3 s each on 4 vCPUs (AMD EPYC), summing to 29 s.", "Its runs, timed or not, include those on the perfect crystal, and any on an element, but not those behind its hull of competing phases."]}}